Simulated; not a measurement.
{"material": "amorphous Si₆₅Al₃₀Ca₅ oxynitride with 52% N", "nominal_atomic_percent": {"Al": 12.35, "Ca": 2.06, "N": 30.59, "O": 28.24, "Si": 26.76}, "how_its_cells_were_made": "The learned potential PET-MAD-S 1.6 cooled 6 melts of about 99 atoms (starting temperature 3900 to 4400 K) at 86 to 97 K/ps, with its pressure corrected to DFT's, to 45% of their starting temperature, and then to 300 K in a few ps. VASP, in r²SCAN+rVV10 without spin, then relaxed each glass's atoms and volume at 0 K. Springs kept the hot anions from pairing. So fast a quench leaves more disorder than a real glass has, and the composition may really crystallise or unmix.", "cell": "Number 2 of 6. One cell's values scatter about the glass's.", "atoms_in_the_cell": {"Al": 12, "Ca": 2, "N": 30, "O": 27, "Si": 26}, "structure": {"method": "A learned potential's quench, last relaxed in r²SCAN+rVV10 by our DFT code.", "cubic_cell_side_angstrom": 10.333, "positions_angstrom": {"Al": [[5.39, 10.04, 9.72], [0.7, 3.68, 0.26], [2.12, 3.1, 7.85], [2.32, 1.34, 9.9], [4.76, 3.52, 5.12], [7.69, 1.03, 8.25], [0.48, 6.48, 0.24], [4.02, 9.55, 4.36], [5.68, 4.77, 2.3], [5.68, 4.94, 9.63], [4.22, 0.94, 1.54], [8.83, 5.23, 8.37]], "Ca": [[2.2, 5.55, 3.21], [5.41, 8.15, 1.88]], "N": [[2.77, 2.03, 1.34], [8.16, 3.14, 4.26], [0.45, 4.28, 4.69], [7.37, 1.7, 6.53], [8.72, 4.11, 6.89], [2.31, 7.32, 7.02], [1.3, 1.7, 3.82], [5.41, 9.83, 5.57], [1.91, 5.29, 0.49], [6.1, 8.44, 10.08], [7.99, 8.24, 2.98], [6.44, 7.21, 4.89], [1.8, 9.78, 2.07], [1.34, 10.07, 9.71], [10.15, 9.66, 3.78], [9.63, 4.93, 10.06], [4.8, 5.48, 0.91], [3.76, 10.2, 0.1], [5.85, 0.7, 8.29], [10.22, 5.97, 7.35], [9.11, 9.69, 0.67], [4.38, 6.34, 8.88], [0.17, 7.75, 9.28], [0.15, 1.94, 1.2], [8.13, 9.15, 5.7], [8.92, 5.83, 4.59], [0.15, 7.49, 1.82], [0.3, 8.58, 6.56], [2.34, 9.8, 5.13], [9.05, 10.1, 8.28]], "O": [[7.12, 5.72, 2.67], [5.72, 1.98, 4.45], [6.22, 4.15, 5.84], [4.81, 5.16, 3.8], [4.66, 2.19, 6.52], [6.09, 3.02, 2.32], [2.97, 7.68, 0.65], [4.05, 7.69, 3.99], [10.12, 0.71, 5.92], [8.07, 1.81, 9.94], [9.39, 4.52, 2.17], [4.61, 10.17, 2.84], [1.62, 2.46, 6.37], [7.0, 5.95, 8.86], [5.75, 1.31, 0.6], [7.54, 0.48, 3.72], [4.32, 5.96, 6.1], [3.37, 2.02, 8.61], [3.07, 3.66, 4.55], [6.21, 7.98, 7.39], [8.24, 6.83, 0.76], [2.73, 4.68, 7.68], [5.58, 3.38, 8.91], [1.17, 2.71, 9.24], [7.16, 4.16, 0.5], [1.45, 7.54, 4.17], [7.98, 1.84, 1.88]], "Si": [[8.91, 8.15, 1.51], [2.41, 9.28, 0.48], [4.93, 2.09, 8.18], [1.61, 3.0, 4.88], [7.7, 6.73, 3.86], [7.13, 2.04, 3.45], [1.74, 8.31, 5.69], [5.87, 1.08, 5.96], [1.48, 1.29, 2.14], [9.1, 1.08, 0.86], [4.92, 6.52, 4.73], [0.86, 8.59, 2.92], [7.6, 3.29, 5.96], [6.0, 7.36, 8.86], [0.88, 0.35, 4.76], [8.47, 5.2, 0.96], [8.47, 9.54, 4.05], [9.76, 5.15, 5.98], [9.27, 4.33, 3.78], [9.44, 9.75, 6.67], [6.89, 2.47, 0.78], [3.41, 6.1, 7.43], [10.11, 9.43, 9.49], [6.54, 8.6, 5.94], [0.66, 7.39, 7.7], [3.4, 6.12, 0.16]]}}, "density": {"method": "The volume that VASP's r²SCAN+rVV10 gave after the learned potential's quench.", "known_error": "It was 4% from the measured density (root mean square) in 45 oxide glasses and dense films.", "g_per_cm3": 2.99}, "thermal_conductivity": {"method": "Calculated by the harmonic theory of Allen and Feldman, in r²SCAN+rVV10 without spin, by our plane-wave PAW DFT code. That relaxed the cell's atoms again at its volume, to 0.003 eV/Å, and found its force constants by perturbation theory, at 500 eV and Γ. They were interpolated to 4×4×4 wavevectors, with the long-ranged forces of the Born charges. A mode's diffusivity sums its couplings to the others by the heat flux, and we gave that sum's delta function a Gaussian's standard deviation of 1.7 meV, which is four spacings of the lower half of the modes. The modes have Bose–Einstein statistics, and the structure is frozen at every temperature. Anharmonicity, the long free paths of sound waves, any electrons' heat and a film's interfaces are left out.", "known_error": "It usually reads low, and it failed its check on films. For about 55 bulk oxide glasses at room temperature, it gave a median 0.8 of the measured value, and 0.65 to 1.1 for eight in ten. About a quarter of those were measured as diffusivities, which we multiplied by our own heat capacities. For 19 oxide and nitride films the median was 0.8 too, but that range was 0.5 to 1.6, and it predicted the changes between one laboratory's films no better than assuming none. In–Zn and In–Ga–Zn oxides read 0.45 to 0.75, and no oxide of Hf or Zr could be checked. Other temperatures are nearly unchecked, and the cold values can be much lower still, as Si₃N₄'s was at 100 K.", "at_300_k_w_per_m_k": 1.29, "along_x_y_and_z_at_300_k_w_per_m_k": [1.23, 1.24, 1.4], "by_temperature_w_per_m_k": {"100 K": 0.498, "150 K": 0.785, "200 K": 1.0, "250 K": 1.17, "300 K": 1.29, "400 K": 1.45, "500 K": 1.55, "600 K": 1.61}}, "dielectric_response": {"method": "Perturbation theory in r²SCAN+rVV10 by our DFT code, on a shifted 2×2×2 mesh, with the ions' part from the harmonic modes at Γ. One soft mode can dominate that part in a cell.", "known_error": "These weren't themselves checked against measurements. In 356 oxide cells both constants were a median 2% above those of a method in VASP, whose static constant erred by about 25% against measured oxides. That one was 1.6 to 1.8 times too high for five of nine films with much La or Zr, and only 0.4 to 0.6 of the four highest measured constants, those of Nb₂O₅, SrTa₂O₆, LaLuO₃ and a bismuth borate.", "electronic_dielectric_constant": 3.42, "static_dielectric_constant": 11.2, "mean_born_charges_e": {"Al": 2.79, "Ca": 2.5, "N": -2.29, "O": -2.0, "Si": 3.24}}, "run_times": ["r²SCAN+rVV10 relaxation, perturbation theory with a field and Allen–Feldman sums in our DFT code (97 atoms): 387 s on 16 vCPUs (AMD EPYC)."]}